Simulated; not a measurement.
{"formula": "Ca4Al", "space_group": "Ibam", "property": "Bader charges", "method": {"name": "r²SCAN, with Bader's analysis of an all-electron density by linearised augmented plane waves (LAPW), on the structure that was relaxed by PAW", "program": "The DFT code, after a first analysis in the DFT code", "known_error": "LAPW is used since a first analysis by PAW showed a very flat density between the atoms. There a small change of the density can create, remove or multiply the electrons outside the atoms, and the DFT code warns that even a small error or strain can change an atom's charge by over 1 e. We give no figure for LAPW's own error, and these values are for one functional, one volume and one k-mesh, and for its default basis. A larger basis can still change or remove a faint maximum."}, "notes": ["Sites are numbered by element in the order of the structure's list, and are given only where an element's atoms differ by 0.05 e or more.", "A Bader charge is not an oxidation state: in a salt it's usually smaller, and in an alloy it also counts how the atoms share the space.", "Our own script averages the atoms' charges, and gives any maximum of the density on a bond between two like atoms of a non-metal or metalloid to those atoms.", "Electrons between the atoms, as in an electride, count as an atom's unless the density has a maximum there."], "caution": "The crystal's structure or ground state is in some doubt; see the notes after the results.", "structure": {"cell": {"a": 7.523, "b": 15.422, "c": 6.477}, "sites": [["Ca", "8j", 0.1475, 0.1703, 0], ["Ca", "8j", 0.1736, 0.4191, 0], ["Al", "4a", 0, 0, 0.25]], "relaxed_in": "r²SCAN", "starting_structure": "a calculated one from the Alexandria database"}, "values": {"mean_charges_e": {"Ca": 0.76, "Al": -2.81}, "charges_of_unlike_sites_e": {"Ca1": 0.95, "Ca2": 0.58}, "mean_basin_volumes_Å3": {"Ca": 30.1, "Al": 62.4}, "electrons_outside_the_atoms_per_formula_unit": 0.25}, "ground_state": {"method": "r²SCAN", "program": "dft", "energy_above_hull_meV_per_atom": 72, "magnetic_order": "ferromagnetic", "kind_of_order_is_decided_in_this_method": false}, "notes_on_the_results": {"notes": ["The density has maxima away from the nuclei, whose 0.25 electrons per formula unit belong to no atom.", "Those maxima are faint: on the way to a nearby nucleus the density falls by at most 0.26%. The charges of a formula unit's atoms add up to the electrons outside the atoms, and so depend on them too.", "Without the faint maxima, the charge of one of Ca's sites would be about 0.12 e lower, by a rough estimate that shares each maximum equally among its nearest atoms.", "No other run in this record confirms LAPW's figures.", "The LAPW run was spin-polarised, and its cell of 10 atoms ended with an absolute magnetisation of 1.26 μB, for the first analysis's 1.24. Its warning lost_moment compares with the moments that it began with.", "The basins leave out 3% of the cell, where the density is under 0.001 electrons per bohr³ or belongs to no atom.", "The remaining notes are on the crystal's structure and ground state.", "The magnetic order is undecided, since no order with opposed spins was tried. DFT often gives a metal weak moments that the real one lacks, so this one's may not be real."]}, "run_times": {"this_property": ["r²SCAN single point with Bader charges (10 atoms, 240 k-points, spin-polarised): 50 s on 16 vCPUs (AMD EPYC).", "r²SCAN all-electron LAPW single point with Bader charges (10 atoms, 240 k-points, spin-polarised): 3.9 min on 4 vCPUs (Intel Xeon).", "Together these used 29 vCPU-minutes."]}}